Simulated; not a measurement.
{"formula": "Y2Rh3IrGa4", "space_group": "P-4m2", "property": "relaxed structure and formation energy", "method": {"name": "r²SCAN", "program": "dft", "known_error": "On alloys and other crystals with few anions or none in our tests, it missed measured formation enthalpies by 0.05 eV per atom and volumes by 1.5% on average. Its competing phases and elements may have used any of our builds. Put on one zero, their energies agreed within 0.13 meV per atom in nine of ten, but about one magnetic run in fifty ended in another state."}, "notes": ["A learned potential took the relaxation's first steps, and DFT finished it. No distortion of lower symmetry was looked for, except any that an order of spins or orbitals brings, so the crystal may be unstable against one.", "The values with spin–orbit coupling rest on a further run, with no atom moved. All the others leave it out.", "The hull is built from a list of measured and predicted phases of these elements, in the same method. Most of those were relaxed by a learned potential and then loosely by DFT, which in a few left the potential's cell as it was.", "In our tests the cohesive energies of 22 transition metals missed by 0.4 eV per atom on average, and a compound carries its elements' errors in proportion.", "The states at the Fermi level are averaged over about 0.1 eV.", "A label such as Rh1 counts that element's sites, in the structure's order.", "The formation energy is relative to hcp Y (ferromagnetic in r²SCAN, unlike the real metal; the moments lower that metal by about 40 meV per Y atom), fcc Rh, fcc Ir and α-Ga.", "Our list of phases has no other structure of this formula, so none was compared."], "structure": {"cell": {"a": 4.243, "c": 9.886}, "sites": [["Y", "2g", 0, 0.5, 0.2336], ["Rh", "1a", 0, 0, 0], ["Rh", "2g", 0, 0.5, 0.6266], ["Ir", "1b", 0.5, 0.5, 0], ["Ga", "1c", 0.5, 0.5, 0.5], ["Ga", "1d", 0, 0, 0.5], ["Ga", "2g", 0, 0.5, 0.8717]], "relaxed_in": "r²SCAN", "before_relaxation": {"source": "a calculated one from the Alexandria database", "space_group": "P-4m2", "cell": {"a": 4.272, "c": 9.999}, "sites": [["Y", "2g", 0, 0.5, 0.2334], ["Rh", "1a", 0, 0, 0], ["Rh", "2g", 0, 0.5, 0.6276], ["Ir", "1b", 0.5, 0.5, 0], ["Ga", "1c", 0.5, 0.5, 0.5], ["Ga", "1d", 0, 0, 0.5], ["Ga", "2g", 0, 0.5, 0.871]]}}, "values": {"formation_energy_eV_per_atom": -0.859, "energy_above_hull_meV_per_atom": 15, "cohesive_energy_eV_per_atom": 5.16, "band_gap_eV": 0.0, "states_at_fermi_level_per_eV_per_atom": 0.43, "unenhanced_sommerfeld_coefficient_mJ_per_K2_per_mol_of_atoms": 1.02, "density_g_per_cm3": 8.94, "volume_Å3_per_atom": 17.79, "magnetic_order": "none", "formation_energy_with_spin_orbit_eV_per_atom": -0.854, "band_gap_with_spin_orbit_eV": 0.0, "states_at_fermi_level_with_spin_orbit_per_eV_per_atom": 0.44, "dimensions_of_bonding": 3, "is_polar": false, "nearest_neighbours_Å": {"Rh–Ga": 2.42, "Ir–Ga": 2.47, "Y–Rh": 3.14}, "neighbours": {"Y": "6 Rh (2 at 3.14 and 4 at 3.30 Å), 2 Ir at 3.14 Å and 8 Ga (4 at 3.18 and 4 at 3.38 Å)", "Rh1": "4 Ga at 2.47 Å, 4 Ir at 3.00 Å and 4 Y at 3.14 Å [distorted cuboctahedron]", "Rh2": "5 Ga (1 at 2.42 and 4 at 2.46 Å) and 4 Y at 3.30 Å", "Ir": "4 Ga at 2.47 Å, 4 Rh at 3.00 Å and 4 Y at 3.14 Å [distorted cuboctahedron]", "Ga1 and Ga2": "4 Rh at 2.46 Å, 4 Ga at 3.00 Å and 4 Y at 3.38 Å", "Ga3": "3 Rh (1 at 2.42 and 2 at 2.47 Å), 2 Ir at 2.47 Å and 4 Y at 3.18 Å"}, "shortest_distances_of_other_pairs_Å": {"Rh–Rh": 3.91}, "lowest_mixture_of_other_formulas": [{"formula": "Y2Rh4Ga3", "space_group": "Cmce", "share_of_atoms": 0.6, "formation_energy_eV_per_atom": -0.909, "structure_is_from": "OQMD"}, {"formula": "Y2Ir3Ga5", "space_group": "Ibam", "share_of_atoms": 0.333, "formation_energy_eV_per_atom": -0.843, "structure_is_from": "Alexandria"}, {"formula": "RhGa", "space_group": "Pm-3m", "share_of_atoms": 0.067, "formation_energy_eV_per_atom": -0.727, "structure_is_from": "the Materials Project"}], "energy_above_that_mixture_meV_per_atom": 15}, "notes_on_the_results": {"notes": ["No lower state came from starting with parallel or opposed spins."]}, "run_times": {"relaxation_and_ground_state": ["The learned potential PET-MAD, first guess at the structure, which DFT may not use (10 atoms): 11 s on 4 vCPUs (AMD EPYC).", "r²SCAN single point, 8 runs (10 atoms): from 12 s (196 k-points, light settings) to 33 s (196 k-points, spin-polarised, light settings) on 4 vCPUs (AMD EPYC), summing to 2.6 min.", "r²SCAN single point, 4 runs (20 atoms, spin-polarised, light settings): from 14 s (98 k-points) to 27 s (108 k-points) on 16 vCPUs (AMD EPYC), summing to 83 s.", "r²SCAN relaxation (10 atoms, 256 k-points, 5 steps): 11 s on 16 vCPUs (AMD EPYC).", "r²SCAN single point with band energies (10 atoms, 256 k-points, bands at 126 k-points): 13 s on 16 vCPUs (AMD EPYC).", "r²SCAN single point with density of states (10 atoms, 147 k-points, 1,176-point k-mesh for the density of states): 28 s on 4 vCPUs (AMD EPYC).", "r²SCAN+SOC single point with density of states (10 atoms, 147 k-points, 1,176-point k-mesh for the density of states): 37 s on 16 vCPUs (AMD EPYC).", "Together these used 52 vCPU-minutes."]}}